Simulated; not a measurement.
{"pair": "Ne–Al", "atomic_numbers": [10, 13], "series": ["Short-range repulsion between Ne and another atom", "Short-range repulsion between Al and another atom"], "about": "The energy of two neutral atoms as they're pushed together, over that of the separate atoms in the same method. It sets how an ion scatters and slows in plasma etching, sputtering and implantation. Each value is that of the lowest electronic state found with the nuclei at rest. A real collision can be too fast to stay in that state, and can eject electrons, and in a solid the neighbours change the last few eV.", "method": "All-electron calculations in PySCF, spin-unrestricted, with scalar relativity (spin-free X2C), Gaussian nuclei, density fitting and no spin–orbit coupling. The basis is Dyall's uncontracted all-electron triple-zeta one, to which we added even-tempered diffuse functions, and d and f functions in its gaps. It has no counterpoise correction. Of the functionals, r²SCAN is the main one, and only ωB97M-V has a term for dispersion.", "search": "At each distance r²SCAN searched the spins and the numbers of filled σ, π, δ and φ orbitals, in the like double-zeta basis, with real orbitals and the symmetry C2v. It moved one electron at a time, tried the neighbouring distances' configurations and orbitals, and tried opposite spins on the two atoms. The other methods ranked up to twelve of its configurations within 2 eV of its lowest, in that basis. Its own lowest few and each of theirs were then run in the triple-zeta basis, where each method gives its lowest. They all start from r²SCAN's orbitals, so they can miss a state that it puts higher or lacks, as where Hartree–Fock would part the two spins further, or slide into another of the same symmetry. No solution's stability was tested, so one may be a saddle point, and too high. For each free atom, up to eight within 2 eV were run in every method. A d-block atom was also run from every high-spin filling of its s and d orbitals, and of their hybrids. Under about 100 eV, Hartree–Fock then made a like search of its own for the pair, and gives the lower of its two results. MP2 and CCSD(T) weren't run on that search's states.", "correlated_methods": "CCSD(T) is unrestricted MP2 in the triple-zeta basis, plus the difference between CCSD(T) and MP2 in the double-zeta one, without its highest empty orbitals. For the pair it's the lowest over the configurations that are lowest in r²SCAN, ωB97M-V or MP2. A run with an amplitude over 0.6 has broken down, and isn't counted, for the pair or for an atom. CCSD(T) also needs the same Hartree–Fock determinant in both bases. So under 100 eV it isn't given where a jump in the difference between their MP2 correlation energies suggests otherwise, as at about 0.2% of points. MP2 and CCSD(T) correlate all 23 electrons.", "formulas": "ZBL, Kr–C and Molière aren't calculations of this pair. They're the general screened Coulomb formulas that simulators of sputtering and implantation use, with the last two on Firsov's screening length, as in SDTrimSP's manual (Mutzke et al., report IPP 2019-02).", "numerical_checks": "A sample of 89 pairs was searched again, about twice as widely. Atoms with open d shells are the hardest to search, and there is one such atom in 39 of those pairs, and two in 14. Of the sample's 1845 distances, the second search was over 0.05 eV lower at 5 (at worst by 0.08 eV, for Mg–La at 2.2 Å, or 4% of its energy of 2.11 eV), and the first at 4 (at worst by 0.12 eV, for Br–Zr at 2 Å, or 7.1% of its energy of -1.67 eV). At 24 test geometries of 12 pairs, a much finer grid, exact integrals on the same density, and dropping fewer nearly dependent functions each moved r²SCAN's repulsion by at most 0.004 eV, and at most 0.7%.", "lab_check": "This sort of pair hasn't been checked against measurements, which we have only for pairs of noble gases. Pairs of noble gases missed our check against 26 curves of 14 pairs, which were fitted to the scattering of fast beams between 1954 and 1974, and mostly come from one review (Leonas, Sov. Phys. Usp. 15, 266 (1973)). At the middles of those curves, from 0.4 to 78 eV, r²SCAN's closest approach is off by a mean 5.4% (the mark was 5%, the signed mean is +3.7% and the worst 13%), CCSD(T)'s by 5.4% and the ZBL formula's by 9.7%. In its changes between pairs, of a mean 0.61 Å, r²SCAN is off by 21% (the mark was a third), with the right sign in 219 of the 222 over 0.1 Å.", "doubts": ["Some of these results are doubtful; see the notes after them."], "free_atoms_in_r²SCAN": {"Ne": {"spin": 0, "highest_filled_level_eV": -13.97}, "Al": {"spin": 1, "highest_filled_level_eV": -3.33}}, "energies_eV": [{"distance_Å": 0.1, "r²SCAN": 9782.3, "LDA": 9773.3, "PBE0": 9781.7, "ωB97M-V": 9784.8, "Hartree–Fock": 9789.6, "MP2": 9783.9, "CCSD(T)": 9784.5, "ZBL": 9365.1, "Kr–C": 9794.9, "Molière": 9347.2}, {"distance_Å": 0.125, "r²SCAN": 6872.8, "LDA": 6862.8, "PBE0": 6872.1, "ωB97M-V": 6874.6, "Hartree–Fock": 6879.7, "MP2": 6874.0, "CCSD(T)": 6875.0, "ZBL": 6531.9, "Kr–C": 6861.2, "Molière": 6560.7}, {"distance_Å": 0.15, "r²SCAN": 5085.8, "LDA": 5075.6, "PBE0": 5084.9, "ωB97M-V": 5087.2, "Hartree–Fock": 5094.1, "MP2": 5087.2, "CCSD(T)": 5088.0, "ZBL": 4781.1, "Kr–C": 5049.0, "Molière": 4834.9}, {"distance_Å": 0.2, "r²SCAN": 3059.7, "LDA": 3050.8, "PBE0": 3059.1, "ωB97M-V": 3061.1, "Hartree–Fock": 3067.4, "MP2": 3062.1, "CCSD(T)": 3062.6, "ZBL": 2811.9, "Kr–C": 3013.3, "Molière": 2895.2}, {"distance_Å": 0.25, "r²SCAN": 1957.5, "LDA": 1950.3, "PBE0": 1957.0, "ωB97M-V": 1958.7, "Hartree–Fock": 1963.7, "MP2": 1959.6, "CCSD(T)": 1959.9, "ZBL": 1792.6, "Kr–C": 1957.3, "Molière": 1894.6}, {"distance_Å": 0.3, "r²SCAN": 1298.8, "LDA": 1292.8, "PBE0": 1298.1, "ωB97M-V": 1299.5, "Hartree–Fock": 1302.8, "MP2": 1300.0, "CCSD(T)": 1300.1, "ZBL": 1205.6, "Kr–C": 1343.4, "Molière": 1317.9}, {"distance_Å": 0.35, "r²SCAN": 891.9, "LDA": 886.8, "PBE0": 891.2, "ωB97M-V": 892.4, "Hartree–Fock": 894.5, "MP2": 892.6, "CCSD(T)": 892.6, "ZBL": 843.2, "Kr–C": 958.4, "Molière": 958.6}, {"distance_Å": 0.4, "r²SCAN": 633.8, "LDA": 629.3, "PBE0": 633.1, "ωB97M-V": 634.2, "Hartree–Fock": 635.6, "MP2": 634.3, "CCSD(T)": 634.2, "ZBL": 607.9, "Kr–C": 703.7, "Molière": 720.9}, {"distance_Å": 0.45, "r²SCAN": 466.1, "LDA": 462.0, "PBE0": 465.3, "ωB97M-V": 466.3, "Hartree–Fock": 467.4, "MP2": 466.4, "CCSD(T)": 466.3, "ZBL": 449.2, "Kr–C": 528.4, "Molière": 556.3}, {"distance_Å": 0.5, "r²SCAN": 354.5, "LDA": 350.7, "PBE0": 353.7, "ωB97M-V": 354.6, "Hartree–Fock": 355.6, "MP2": 354.9, "CCSD(T)": 354.7, "ZBL": 338.8, "Kr–C": 404.0, "Molière": 437.8}, {"distance_Å": 0.6, "r²SCAN": 225.9, "LDA": 222.7, "PBE0": 225.2, "ωB97M-V": 225.9, "Hartree–Fock": 227.1, "MP2": 226.5, "CCSD(T)": 226.3, "ZBL": 202.3, "Kr–C": 246.7, "Molière": 283.2}, {"distance_Å": 0.7, "r²SCAN": 148.8, "LDA": 146.1, "PBE0": 148.6, "ωB97M-V": 149.0, "Hartree–Fock": 150.7, "MP2": 149.4, "CCSD(T)": 149.3, "ZBL": 127.1, "Kr–C": 157.7, "Molière": 190.7}, {"distance_Å": 0.8, "r²SCAN": 88.31, "LDA": 86.51, "PBE0": 88.05, "ωB97M-V": 88.41, "Hartree–Fock": 89.12, "MP2": 88.35, "CCSD(T)": 88.36, "ZBL": 82.93, "Kr–C": 104.4, "Molière": 131.8}, {"distance_Å": 0.9, "r²SCAN": 51.97, "LDA": 50.68, "PBE0": 51.85, "ωB97M-V": 52.13, "Hartree–Fock": 52.41, "MP2": 51.99, "CCSD(T)": 51.99, "ZBL": 55.72, "Kr–C": 71.15, "Molière": 92.9}, {"distance_Å": 1.0, "r²SCAN": 30.94, "LDA": 29.97, "PBE0": 30.92, "ωB97M-V": 31.13, "Hartree–Fock": 31.25, "MP2": 31.01, "CCSD(T)": 30.99, "ZBL": 38.33, "Kr–C": 49.63, "Molière": 66.38}, {"distance_Å": 1.1, "r²SCAN": 18.76, "LDA": 18.0, "PBE0": 18.8, "ωB97M-V": 18.96, "Hartree–Fock": 19.03, "MP2": 18.87, "CCSD(T)": 18.84, "ZBL": 26.87, "Kr–C": 35.28, "Molière": 47.95}, {"distance_Å": 1.2, "r²SCAN": 11.64, "LDA": 11.04, "PBE0": 11.71, "ωB97M-V": 11.84, "Hartree–Fock": 11.91, "MP2": 11.78, "CCSD(T)": 11.75, "ZBL": 19.15, "Kr–C": 25.47, "Molière": 34.94}, {"distance_Å": 1.3, "r²SCAN": 7.436, "LDA": 6.943, "PBE0": 7.523, "ωB97M-V": 7.621, "Hartree–Fock": 7.718, "MP2": 7.601, "CCSD(T)": 7.567, "ZBL": 13.84, "Kr–C": 18.63, "Molière": 25.64}, {"distance_Å": 1.4, "r²SCAN": 4.906, "LDA": 4.49, "PBE0": 4.997, "ωB97M-V": 5.072, "Hartree–Fock": 5.205, "MP2": 5.085, "CCSD(T)": 5.052, "ZBL": 10.13, "Kr–C": 13.77, "Molière": 18.94}, {"distance_Å": 1.5, "r²SCAN": 3.349, "LDA": 2.987, "PBE0": 3.435, "ωB97M-V": 3.493, "Hartree–Fock": 3.662, "MP2": 3.534, "CCSD(T)": 3.504, "ZBL": 7.499, "Kr–C": 10.27, "Molière": 14.05}, {"distance_Å": 1.6, "r²SCAN": 2.361, "LDA": 2.035, "PBE0": 2.438, "ωB97M-V": 2.481, "Hartree–Fock": 2.681, "MP2": 2.544, "CCSD(T)": 2.517, "ZBL": 5.611, "Kr–C": 7.712, "Molière": 10.48}, {"distance_Å": 1.8, "r²SCAN": 1.267, "LDA": 0.984, "PBE0": 1.314, "ωB97M-V": 1.336, "Hartree–Fock": 1.57, "MP2": 1.425, "CCSD(T)": 1.407, "ZBL": 3.234, "Kr–C": 4.427, "Molière": 5.89}, {"distance_Å": 2.0, "r²SCAN": 0.717, "LDA": 0.467, "PBE0": 0.737, "ωB97M-V": 0.745, "Hartree–Fock": 0.975, "MP2": 0.837, "CCSD(T)": 0.827, "ZBL": 1.93, "Kr–C": 2.586, "Molière": 3.352}, {"distance_Å": 2.2, "r²SCAN": 0.406, "LDA": 0.197, "PBE0": 0.411, "ωB97M-V": 0.41, "Hartree–Fock": 0.608, "MP2": 0.49, "CCSD(T)": 0.484, "ZBL": 1.186, "Kr–C": 1.531, "Molière": 1.927}, {"distance_Å": 2.4, "r²SCAN": 0.222, "LDA": 0.057, "PBE0": 0.221, "ωB97M-V": 0.217, "Hartree–Fock": 0.373, "MP2": 0.278, "CCSD(T)": 0.274, "ZBL": 0.749, "Kr–C": 0.916, "Molière": 1.117}, {"distance_Å": 2.6, "r²SCAN": 0.113, "LDA": -0.011, "PBE0": 0.113, "ωB97M-V": 0.107, "Hartree–Fock": 0.224, "MP2": 0.151, "CCSD(T)": 0.148, "ZBL": 0.483, "Kr–C": 0.552, "Molière": 0.652}, {"distance_Å": 2.8, "r²SCAN": 0.051, "LDA": -0.038, "PBE0": 0.053, "ωB97M-V": 0.047, "Hartree–Fock": 0.132, "MP2": 0.077, "CCSD(T)": 0.074, "ZBL": 0.318, "Kr–C": 0.335, "Molière": 0.383}, {"distance_Å": 3.0, "r²SCAN": 0.018, "LDA": -0.044, "PBE0": 0.021, "ωB97M-V": 0.015, "Hartree–Fock": 0.076, "MP2": 0.035, "CCSD(T)": 0.032, "ZBL": 0.212, "Kr–C": 0.204, "Molière": 0.226}], "closest_approach": {"about": "The turning point of a head-on collision with that energy in the centre-of-mass frame, by interpolating each method's energies.", "values": [{"energy_eV": 1, "distance_Å": {"r²SCAN": 1.882, "LDA": 1.795, "PBE0": 1.894, "ωB97M-V": 1.899, "Hartree–Fock": 1.989, "MP2": 1.933, "CCSD(T)": 1.928, "ZBL": 2.273, "Kr–C": 2.365, "Molière": 2.441}, "formulas'_errors_in_%_of_r²SCAN's_distance": {"ZBL": 20.8, "Kr–C": 25.7, "Molière": 29.7}, "of_the_methods_but_Hartree–Fock": {"spread_in_%_of_r²SCAN's_distance": 7.3, "against_ZBL": "all stop the atoms closer together"}}, {"energy_eV": 3, "distance_Å": {"r²SCAN": 1.531, "LDA": 1.499, "PBE0": 1.539, "ωB97M-V": 1.543, "Hartree–Fock": 1.562, "MP2": 1.549, "CCSD(T)": 1.546, "ZBL": 1.828, "Kr–C": 1.944, "Molière": 2.04}, "formulas'_errors_in_%_of_r²SCAN's_distance": {"ZBL": 19.5, "Kr–C": 27.0, "Molière": 33.3}, "of_the_methods_but_Hartree–Fock": {"spread_in_%_of_r²SCAN's_distance": 3.3, "against_ZBL": "all stop the atoms closer together"}}, {"energy_eV": 10, "distance_Å": {"r²SCAN": 1.233, "LDA": 1.221, "PBE0": 1.235, "ωB97M-V": 1.237, "Hartree–Fock": 1.239, "MP2": 1.237, "CCSD(T)": 1.236, "ZBL": 1.404, "Kr–C": 1.509, "Molière": 1.616}, "formulas'_errors_in_%_of_r²SCAN's_distance": {"ZBL": 13.9, "Kr–C": 22.4, "Molière": 31.0}, "of_the_methods_but_Hartree–Fock": {"spread_in_%_of_r²SCAN's_distance": 1.3, "against_ZBL": "all stop the atoms closer together"}}, {"energy_eV": 30, "distance_Å": {"r²SCAN": 1.006, "LDA": 1.0, "PBE0": 1.006, "ωB97M-V": 1.007, "Hartree–Fock": 1.008, "MP2": 1.007, "CCSD(T)": 1.006, "ZBL": 1.068, "Kr–C": 1.149, "Molière": 1.249}, "formulas'_errors_in_%_of_r²SCAN's_distance": {"ZBL": 6.2, "Kr–C": 14.2, "Molière": 24.2}, "of_the_methods_but_Hartree–Fock": {"spread_in_%_of_r²SCAN's_distance": 0.8, "against_ZBL": "all stop the atoms closer together"}}, {"energy_eV": 100, "distance_Å": {"r²SCAN": 0.777, "LDA": 0.773, "PBE0": 0.776, "ωB97M-V": 0.777, "Hartree–Fock": 0.778, "MP2": 0.777, "CCSD(T)": 0.777, "ZBL": 0.755, "Kr–C": 0.811, "Molière": 0.879}, "formulas'_errors_in_%_of_r²SCAN's_distance": {"ZBL": -2.8, "Kr–C": 4.4, "Molière": 13.1}, "of_the_methods_but_Hartree–Fock": {"spread_in_%_of_r²SCAN's_distance": 0.5, "against_ZBL": "all stop the atoms farther apart"}}, {"energy_eV": 300, "distance_Å": {"r²SCAN": 0.535, "LDA": 0.532, "PBE0": 0.534, "ωB97M-V": 0.535, "Hartree–Fock": 0.536, "MP2": 0.535, "CCSD(T)": 0.535, "ZBL": 0.523, "Kr–C": 0.559, "Molière": 0.586}, "formulas'_errors_in_%_of_r²SCAN's_distance": {"ZBL": -2.3, "Kr–C": 4.5, "Molière": 9.6}, "of_the_methods_but_Hartree–Fock": {"spread_in_%_of_r²SCAN's_distance": 0.5, "against_ZBL": "all stop the atoms farther apart"}}, {"energy_eV": 1000, "distance_Å": {"r²SCAN": 0.3343, "LDA": 0.3336, "PBE0": 0.3342, "ωB97M-V": 0.3343, "Hartree–Fock": 0.3347, "MP2": 0.3344, "CCSD(T)": 0.3344, "ZBL": 0.3256, "Kr–C": 0.3434, "Molière": 0.343}, "formulas'_errors_in_%_of_r²SCAN's_distance": {"ZBL": -2.6, "Kr–C": 2.7, "Molière": 2.6}, "of_the_methods_but_Hartree–Fock": {"spread_in_%_of_r²SCAN's_distance": 0.2, "against_ZBL": "all stop the atoms farther apart"}}, {"energy_eV": 3000, "distance_Å": {"r²SCAN": 0.2021, "LDA": 0.2018, "PBE0": 0.2021, "ωB97M-V": 0.2021, "Hartree–Fock": 0.2024, "MP2": 0.2022, "CCSD(T)": 0.2022, "ZBL": 0.1934, "Kr–C": 0.2005, "Molière": 0.1962}, "formulas'_errors_in_%_of_r²SCAN's_distance": {"ZBL": -4.3, "Kr–C": -0.8, "Molière": -2.9}, "of_the_methods_but_Hartree–Fock": {"spread_in_%_of_r²SCAN's_distance": 0.2, "against_ZBL": "all stop the atoms farther apart"}}]}, "momentum_transfer_cross_section": {"about": "The classical scattering integral of 1 − cos θ over the impact area, at that energy in the centre-of-mass frame, by our own quadrature. A calculated curve counts only where it's positive, so the pair's attraction is left out. The nuclear stopping is the energy that the moving atom loses to one at rest, integrated over the impact area, and so is that area times half its loss in a head-on collision. It's for the elements' mean masses, and leaves out electronic stopping.", "values": [{"energy_eV": 100, "area_Å²": {"r²SCAN": 2.23, "LDA": 2.21, "PBE0": 2.22, "ωB97M-V": 2.23, "Hartree–Fock": 2.23, "MP2": 2.22, "CCSD(T)": 2.22, "ZBL": 2.25, "Kr–C": 2.61, "Molière": 3.09}, "formulas'_errors_in_%_of_r²SCAN's_area": {"ZBL": 1.2, "Kr–C": 17.0, "Molière": 38.8}, "nuclear_stopping": {"Ne on Al": {"energy_in_the_laboratory_eV": 175, "eV_Å²": {"r²SCAN": 191.0, "ZBL": 193.0}}, "Al on Ne": {"energy_in_the_laboratory_eV": 234, "eV_Å²": {"r²SCAN": 255.0, "ZBL": 258.0}}}}, {"energy_eV": 300, "area_Å²": {"r²SCAN": 1.23, "LDA": 1.22, "PBE0": 1.23, "ωB97M-V": 1.23, "Hartree–Fock": 1.24, "MP2": 1.23, "CCSD(T)": 1.23, "ZBL": 1.13, "Kr–C": 1.3, "Molière": 1.48}, "formulas'_errors_in_%_of_r²SCAN's_area": {"ZBL": -8.2, "Kr–C": 5.6, "Molière": 20.6}, "nuclear_stopping": {"Ne on Al": {"energy_in_the_laboratory_eV": 524, "eV_Å²": {"r²SCAN": 316.0, "ZBL": 290.0}}, "Al on Ne": {"energy_in_the_laboratory_eV": 701, "eV_Å²": {"r²SCAN": 422.0, "ZBL": 388.0}}}}, {"energy_eV": 1000, "area_Å²": {"r²SCAN": 0.492, "LDA": 0.489, "PBE0": 0.491, "ωB97M-V": 0.492, "Hartree–Fock": 0.493, "MP2": 0.492, "CCSD(T)": 0.492, "ZBL": 0.469, "Kr–C": 0.53, "Molière": 0.554}, "formulas'_errors_in_%_of_r²SCAN's_area": {"ZBL": -4.7, "Kr–C": 7.7, "Molière": 12.5}, "nuclear_stopping": {"Ne on Al": {"energy_in_the_laboratory_eV": 1748, "eV_Å²": {"r²SCAN": 421.0, "ZBL": 401.0}}, "Al on Ne": {"energy_in_the_laboratory_eV": 2337, "eV_Å²": {"r²SCAN": 563.0, "ZBL": 536.0}}}}, {"energy_eV": 3000, "area_Å²": {"r²SCAN": 0.196, "LDA": 0.195, "PBE0": 0.196, "ωB97M-V": 0.196, "Hartree–Fock": 0.197, "MP2": 0.196, "CCSD(T)": 0.196, "ZBL": 0.182, "Kr–C": 0.199, "Molière": 0.195}, "formulas'_errors_in_%_of_r²SCAN's_area": {"ZBL": -7.3, "Kr–C": 1.5, "Molière": -0.5}, "nuclear_stopping": {"Ne on Al": {"energy_in_the_laboratory_eV": 5244, "eV_Å²": {"r²SCAN": 504.0, "ZBL": 467.0}}, "Al on Ne": {"energy_in_the_laboratory_eV": 7011, "eV_Å²": {"r²SCAN": 674.0, "ZBL": 624.0}}}}]}, "electronic_states": {"about": "In r²SCAN. The screening is the energy as a share of the bare nuclei's repulsion. The spin is the excess of electrons with one spin over those with the other, or 2S. Where S² is well over S(S + 1), the determinant mixes several spin states, and its spin needn't be the true ground state's. Other methods' spins are given where their lowest configuration's differs. A dipole is positive if the second atom's end is. The next configuration's energy is over the lowest's, and is given only where one that was run lies within 1 eV. It has to differ in its numbers of σ, π, δ or φ electrons, or of doubly filled orbitals.", "values": [{"distance_Å": 0.1, "screening": 0.523, "electrons": "13 σ, 10 π", "spin": 3, "S²": 3.75, "highest_filled_level_eV": -2.5, "dipole_D": 2.35, "spin_in_other_methods": {"LDA": 1}, "next_configuration_eV": 0.75, "starts_tried": 12}, {"distance_Å": 0.125, "screening": 0.459, "electrons": "12 σ, 11 π", "spin": 1, "S²": 0.76, "highest_filled_level_eV": -0.88, "dipole_D": -0.88, "spin_in_other_methods": {"Hartree–Fock": 3}, "next_configuration_eV": 0.42, "starts_tried": 12}, {"distance_Å": 0.15, "screening": 0.408, "electrons": "12 σ, 11 π", "spin": 1, "S²": 0.75, "highest_filled_level_eV": -2.49, "dipole_D": -1.14, "starts_tried": 10}, {"distance_Å": 0.2, "screening": 0.327, "electrons": "12 σ, 11 π", "spin": 1, "S²": 0.76, "highest_filled_level_eV": -7.09, "dipole_D": -1.33, "starts_tried": 5}, {"distance_Å": 0.25, "screening": 0.261, "electrons": "12 σ, 11 π", "spin": 1, "S²": 0.77, "highest_filled_level_eV": -7.67, "dipole_D": -1.89, "starts_tried": 6}, {"distance_Å": 0.3, "screening": 0.208, "electrons": "12 σ, 11 π", "spin": 1, "S²": 0.77, "highest_filled_level_eV": -6.89, "dipole_D": -2.44, "starts_tried": 6}, {"distance_Å": 0.35, "screening": 0.167, "electrons": "12 σ, 11 π", "spin": 1, "S²": 0.77, "highest_filled_level_eV": -6.25, "dipole_D": -2.74, "starts_tried": 6}, {"distance_Å": 0.4, "screening": 0.135, "electrons": "12 σ, 11 π", "spin": 1, "S²": 0.77, "highest_filled_level_eV": -5.72, "dipole_D": -2.9, "starts_tried": 9}, {"distance_Å": 0.45, "screening": 0.112, "electrons": "12 σ, 11 π", "spin": 1, "S²": 0.77, "highest_filled_level_eV": -5.27, "dipole_D": -2.96, "starts_tried": 9}, {"distance_Å": 0.5, "screening": 0.0947, "electrons": "12 σ, 11 π", "spin": 1, "S²": 0.77, "highest_filled_level_eV": -4.91, "dipole_D": -2.98, "starts_tried": 10}, {"distance_Å": 0.6, "screening": 0.0724, "electrons": "12 σ, 11 π", "spin": 1, "S²": 0.77, "highest_filled_level_eV": -4.33, "dipole_D": -3.03, "next_configuration_eV": 0.46, "starts_tried": 10}, {"distance_Å": 0.7, "screening": 0.0557, "electrons": "14 σ, 9 π", "spin": 1, "S²": 0.77, "highest_filled_level_eV": -4.12, "dipole_D": 0.15, "spin_in_other_methods": {"Hartree–Fock": 3}, "next_configuration_eV": 0.1, "starts_tried": 13}, {"distance_Å": 0.8, "screening": 0.0377, "electrons": "14 σ, 9 π", "spin": 1, "S²": 0.77, "highest_filled_level_eV": -3.08, "dipole_D": -2.62, "starts_tried": 9}, {"distance_Å": 0.9, "screening": 0.025, "electrons": "14 σ, 9 π", "spin": 1, "S²": 0.77, "highest_filled_level_eV": -2.91, "dipole_D": -3.02, "starts_tried": 7}, {"distance_Å": 1.0, "screening": 0.0165, "electrons": "14 σ, 9 π", "spin": 1, "S²": 0.77, "highest_filled_level_eV": -2.85, "dipole_D": -3.22, "starts_tried": 7}, {"distance_Å": 1.1, "screening": 0.011, "electrons": "14 σ, 9 π", "spin": 1, "S²": 0.77, "highest_filled_level_eV": -2.85, "dipole_D": -3.34, "starts_tried": 7}, {"distance_Å": 1.2, "screening": 0.00746, "electrons": "14 σ, 9 π", "spin": 1, "S²": 0.77, "highest_filled_level_eV": -2.86, "dipole_D": -3.38, "starts_tried": 7}, {"distance_Å": 1.3, "screening": 0.00516, "electrons": "14 σ, 9 π", "spin": 1, "S²": 0.77, "highest_filled_level_eV": -2.89, "dipole_D": -3.35, "starts_tried": 7}, {"distance_Å": 1.4, "screening": 0.00367, "electrons": "14 σ, 9 π", "spin": 1, "S²": 0.77, "highest_filled_level_eV": -2.93, "dipole_D": -3.26, "starts_tried": 7}, {"distance_Å": 1.5, "screening": 0.00268, "electrons": "14 σ, 9 π", "spin": 1, "S²": 0.77, "highest_filled_level_eV": -2.96, "dipole_D": -3.1, "starts_tried": 7}, {"distance_Å": 1.6, "screening": 0.00202, "electrons": "14 σ, 9 π", "spin": 1, "S²": 0.77, "highest_filled_level_eV": -2.99, "dipole_D": -2.89, "starts_tried": 7}, {"distance_Å": 1.8, "screening": 0.00122, "electrons": "14 σ, 9 π", "spin": 1, "S²": 0.77, "highest_filled_level_eV": -3.05, "dipole_D": -2.38, "starts_tried": 7}, {"distance_Å": 2.0, "screening": 0.000766, "electrons": "14 σ, 9 π", "spin": 1, "S²": 0.77, "highest_filled_level_eV": -3.1, "dipole_D": -1.83, "starts_tried": 7}, {"distance_Å": 2.2, "screening": 0.000478, "electrons": "14 σ, 9 π", "spin": 1, "S²": 0.76, "highest_filled_level_eV": -3.16, "dipole_D": -1.32, "next_configuration_eV": 0.85, "starts_tried": 7}, {"distance_Å": 2.4, "screening": 0.000285, "electrons": "14 σ, 9 π", "spin": 1, "S²": 0.76, "highest_filled_level_eV": -3.2, "dipole_D": -0.91, "next_configuration_eV": 0.6, "starts_tried": 7}, {"distance_Å": 2.6, "screening": 0.000157, "electrons": "14 σ, 9 π", "spin": 1, "S²": 0.76, "highest_filled_level_eV": -3.24, "dipole_D": -0.61, "next_configuration_eV": 0.42, "starts_tried": 6}, {"distance_Å": 2.8, "screening": 7.57e-05, "electrons": "14 σ, 9 π", "spin": 1, "S²": 0.76, "highest_filled_level_eV": -3.27, "dipole_D": -0.39, "next_configuration_eV": 0.28, "starts_tried": 6}, {"distance_Å": 3.0, "screening": 2.9e-05, "electrons": "14 σ, 9 π", "spin": 1, "S²": 0.76, "highest_filled_level_eV": -3.29, "dipole_D": -0.25, "next_configuration_eV": 0.18, "starts_tried": 6}]}, "convergence_with_the_basis": [{"distance_Å": 0.2, "r²SCAN_eV": {"double_zeta": 3082.6, "triple_zeta": 3059.7, "quadruple_zeta": 3058.9}, "triple_over_quadruple_in_%": 0.0}, {"distance_Å": 0.5, "r²SCAN_eV": {"double_zeta": 358.3, "triple_zeta": 354.5, "quadruple_zeta": 354.3}, "triple_over_quadruple_in_%": 0.1}, {"distance_Å": 1.0, "r²SCAN_eV": {"double_zeta": 31.17, "triple_zeta": 30.94, "quadruple_zeta": 30.92}, "triple_over_quadruple_in_%": 0.0}, {"distance_Å": 1.5, "r²SCAN_eV": {"double_zeta": 3.44, "triple_zeta": 3.349, "quadruple_zeta": 3.342}, "triple_over_quadruple_in_%": 0.2}], "against_VASP": {"about": "How close VASP's PAW files can come. These are other runs than those above: r²SCAN without spin and with Fermi smearing of 0.3 eV, for the pair and its atoms, so that both codes treat spin and occupations alike. The values are free energies. VASP had its PBE-made files, a cubic box of 11 Å and the stated cutoff. Its error is against PySCF with all electrons, and includes those of its frozen cores, its overlapping spheres, its cutoff and its box, and that of PySCF's basis. The box's reached 3.5% in tests with Cs, at 3 eV. VASP's error is given as a percentage only where the all-electron repulsion is over 3 eV. A null is a run that didn't converge or finish, as VASP's may not where its spheres overlap far.", "values": [{"distance_Å": 0.6, "all_electrons_eV": 226.0, "VASP_eV": {"Ne and Al at 400 eV": 94.59, "Ne_GW and Al_sv_GW at 900 eV": 129.8}, "error_in_%": {"Ne and Al at 400 eV": -58.1, "Ne_GW and Al_sv_GW at 900 eV": -42.6}}, {"distance_Å": 0.7, "all_electrons_eV": 148.9, "VASP_eV": {"Ne and Al at 400 eV": 61.15, "Ne_GW and Al_sv_GW at 900 eV": 48.95}, "error_in_%": {"Ne and Al at 400 eV": -58.9, "Ne_GW and Al_sv_GW at 900 eV": -67.1}}, {"distance_Å": 0.8, "all_electrons_eV": 88.35, "VASP_eV": {"Ne and Al at 400 eV": 43.19, "Ne_GW and Al_sv_GW at 900 eV": 30.78}, "error_in_%": {"Ne and Al at 400 eV": -51.1, "Ne_GW and Al_sv_GW at 900 eV": -65.2}}, {"distance_Å": 0.9, "all_electrons_eV": 52.0, "VASP_eV": {"Ne and Al at 400 eV": 31.78, "Ne_GW and Al_sv_GW at 900 eV": 32.48}, "error_in_%": {"Ne and Al at 400 eV": -38.9, "Ne_GW and Al_sv_GW at 900 eV": -37.6}}, {"distance_Å": 1.0, "all_electrons_eV": 30.97, "VASP_eV": {"Ne and Al at 400 eV": 23.22, "Ne_GW and Al_sv_GW at 900 eV": 27.24}, "error_in_%": {"Ne and Al at 400 eV": -25.0, "Ne_GW and Al_sv_GW at 900 eV": -12.0}}, {"distance_Å": 1.1, "all_electrons_eV": 18.79, "VASP_eV": {"Ne and Al at 400 eV": 16.47, "Ne_GW and Al_sv_GW at 900 eV": 18.82}, "error_in_%": {"Ne and Al at 400 eV": -12.4, "Ne_GW and Al_sv_GW at 900 eV": 0.2}}, {"distance_Å": 1.2, "all_electrons_eV": 11.68, "VASP_eV": {"Ne and Al at 400 eV": 11.29, "Ne_GW and Al_sv_GW at 900 eV": 12.09}, "error_in_%": {"Ne and Al at 400 eV": -3.3, "Ne_GW and Al_sv_GW at 900 eV": 3.5}}, {"distance_Å": 1.3, "all_electrons_eV": 7.477, "VASP_eV": {"Ne and Al at 400 eV": 7.575, "Ne_GW and Al_sv_GW at 900 eV": 7.732}, "error_in_%": {"Ne and Al at 400 eV": 1.3, "Ne_GW and Al_sv_GW at 900 eV": 3.4}}, {"distance_Å": 1.4, "all_electrons_eV": 4.952, "VASP_eV": {"Ne and Al at 400 eV": 5.08, "Ne_GW and Al_sv_GW at 900 eV": 5.065}, "error_in_%": {"Ne and Al at 400 eV": 2.6, "Ne_GW and Al_sv_GW at 900 eV": 2.3}}, {"distance_Å": 1.5, "all_electrons_eV": 3.401, "VASP_eV": {"Ne and Al at 400 eV": 3.489, "Ne_GW and Al_sv_GW at 900 eV": 3.439}, "error_in_%": {"Ne and Al at 400 eV": 2.6, "Ne_GW and Al_sv_GW at 900 eV": 1.1}}, {"distance_Å": 1.6, "all_electrons_eV": 2.419, "VASP_eV": {"Ne and Al at 400 eV": 2.471, "Ne_GW and Al_sv_GW at 900 eV": 2.427}}, {"distance_Å": 1.8, "all_electrons_eV": 1.334, "VASP_eV": {"Ne and Al at 400 eV": 1.355, "Ne_GW and Al_sv_GW at 900 eV": 1.336}}]}, "notes_on_the_results": {"doubts": ["At 0.125 Å the outermost electron's level is bound by under 1 eV, if at all, so the basis may hold it too tightly."]}, "run_times": ["a free atom's levels in PySCF, in r²SCAN and then Hartree–Fock, to choose its frozen core, 2 runs (1 atoms): 2 s each on 16 vCPUs (AMD EPYC).", "all-electron runs of a free atom in PySCF: a search of its configurations in r²SCAN, and then LDA, PBE0, ωB97M-V, Hartree–Fock, MP2 and CCSD(T), 2 runs (1 atoms): 5 to 30 s each on 16 vCPUs (AMD EPYC).", "all-electron runs of the pair at each distance in PySCF: a search of its configurations in r²SCAN, and then LDA, PBE0, ωB97M-V, Hartree–Fock, MP2 and CCSD(T) (2 atoms): 612 s on 16 vCPUs (AMD EPYC).", "a search of the pair's configurations, in all-electron Hartree–Fock in PySCF (2 atoms): 36 s on 16 vCPUs (AMD EPYC).", "all-electron r²SCAN single points without spin in PySCF, of the pair and its atoms (2 atoms): 22 s on 16 vCPUs (AMD EPYC)."]}